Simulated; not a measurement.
{"formula": "MnGe(SO4)3", "space_group": "R3c", "property": "band gap", "method": {"name": "HSE06, without phonons or spin–orbit coupling", "program": "dft", "known_error": "In our tests on eight chalcogenides of divalent manganese, HSE06 missed the measured gap by 0.3 eV on average, and was about 1 eV too narrow in the one oxide."}, "notes": ["Excitations within a partly filled d shell can absorb light far below this gap.", "Coordinates of k are in the reciprocal axes of the conventional cell.", "The remaining notes are on the crystal's structure and ground state.", "r²SCAN+U can choose the wrong magnetic order, or give one to a crystal that really has none."], "structure": {"cell": {"a": 8.067, "c": 23.255}, "sites": [["Mn", "6a", 0, 0, 0.0098], ["Ge", "6a", 0, 0, 0.2081], ["S", "18b", 0.0663, 0.3634, 0.2811], ["O", "18b", 0.0547, 0.2596, 0.9682], ["O", "18b", 0.0674, 0.2236, 0.5722], ["O", "18b", 0.1068, 0.2137, 0.2575], ["O", "18b", 0.2281, 0.1023, 0.6646]], "relaxed_in": "r²SCAN+U (U = 1.7 eV on Mn)", "starting_structure": "a guess, made by putting other elements into another crystal's structure, and relaxing or resizing it with learned potentials"}, "values": {"band_gap_eV": 3.68, "gap_type": "indirect, but nearly direct", "valence_top_at": "zone-boundary point k = (0, 0, 1.5)", "conduction_bottom_at": "Γ", "least_direct_gap_eV": 3.7, "least_direct_gap_at": "Γ", "sizes_of_the_largest_moments_within_atomic_spheres_μB": {"Mn": 4.28}}, "ground_state": {"method": "r²SCAN+U", "program": "dft", "energy_above_hull_meV_per_atom": 0, "band_gap_eV": 2.6, "magnetic_order": "antiferromagnetic"}, "run_times": {"this_property": ["HSE06 single point with band energies (34 atoms, 16 k-points, bands at 2 k-points, spin-polarised): 91 s on 16 vCPUs (AMD EPYC)."]}}